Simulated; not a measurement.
{"formula": "Ag5UCl12", "space_group": "P-1", "property": "magnetic ground state among collinear orders", "method": {"name": "r²SCAN+rVV10", "program": "dft", "known_error": "On compounds of Ce, Yb and the actinides in our tests, it told rightly whether a magnet has a net moment or is an antiferromagnet in 29 of 41, and gave moments to 30 of 43 that have no magnetic order. Its competing phases and elements may have used any of our builds. Put on one zero, their energies agreed within 0.13 meV per atom in nine of ten, but about one magnetic run in fifty ended in another state."}, "notes": ["The moments are spins alone, and a site's is that within a sphere whose radius is about 0.4 of its atom's shortest bond.", "A label such as Ag1 counts that element's sites, in the structure's order.", "A partly filled 5f shell has several states in r²SCAN, and a calculation can end in one that is up to 0.1 eV per atom above the lowest, with another gap and another ranking of the magnetic orders. In our tests against measurement, r²SCAN bound uranium's fluorides and chlorides too strongly, by 0.06 to 0.24 eV per atom, and most at its highest valences.", "The moments on uranium are the spins alone, without the orbital moment, which opposes the spin and is usually as large or larger. The real moments on uranium, and their order, may be quite different, or they may vanish.", "Without a U, r²SCAN+rVV10 can turn an insulating oxide or halide with moments into a metal.", "r²SCAN+rVV10 can give a metal moments that are too large, or that the real one lacks, and can choose the wrong order."], "caution": "Some of these results are doubtful; see the notes after them.", "structure": {"cell": {"a": 6.475, "b": 6.391, "c": 12.459, "alpha": 86.77, "beta": 101.5, "gamma": 117.7}, "sites": [["Ag", "1a", 0, 0, 0], ["Ag", "2i", 0.2619, 0.0055, 0.7434], ["Ag", "2i", 0.3335, 0.6532, 0.9971], ["U", "1f", 0.5, 0, 0.5], ["Cl", "2i", 0.0153, 0.3037, 0.1267], ["Cl", "2i", 0.1362, 0.9979, 0.3806], ["Cl", "2i", 0.2344, 0.6814, 0.6152], ["Cl", "2i", 0.3145, 0.3519, 0.8675], ["Cl", "2i", 0.3486, 0.9732, 0.1215], ["Cl", "2i", 0.451, 0.6662, 0.3796]], "relaxed_in": "r²SCAN+rVV10", "starting_structure": "a calculated one from the Alexandria database"}, "values": {"magnetic_order": "ferromagnetic", "kind_of_order_is_decided_in_this_method": false, "net_moment_μB_per_formula_unit": 3.0, "magnetisation_T": 0.078, "site_moments_μB": {"Ag1": 0.27, "Ag2": 0.09, "Ag3": 0.22, "U": 1.12, "Cl1": 0.15, "Cl4": 0.14, "Cl5": 0.15}, "spin_polarisation_at_fermi_level_percent": -74, "whole_band_gap_of_the_insulating_spin_eV": 1.12, "list_of_orders": [{"order": "parallel spins", "energy_meV_per_magnetic_atom": 0}, {"order": "spins opposed in all of the U–U pairs at 6.39 Å, all at 6.47 Å and all at 12.46 Å", "energy_meV_per_magnetic_atom": 0.9}, {"order": "parallel spins on U with Ag1 opposed", "energy_meV_per_magnetic_atom": 5.8}, {"order": "spins opposed in none of the U–U pairs at 6.39 Å, all at 6.47 Å and all at 12.46 Å", "energy_meV_per_magnetic_atom": 37}]}, "ground_state": {"method": "r²SCAN+rVV10", "program": "dft", "energy_above_hull_meV_per_atom": 21}, "notes_on_the_results": {"notes": ["By their coarse meshes of k-points, the list's energies can be several meV off.", "The polarisation is averaged over about 0.1 eV, and is negative since it favours the minority spin.", "The magnetic order is undecided, since the lowest states are too close to rank with confidence. One of them has opposed spins and no net moment, and the values are for another.", "This is the lowest state found from 22 collinear starts. The list's distances and energies, per U, are from rougher runs with fewer k-points, on the structure relaxed from parallel spins. With the full k-points, and relaxed only where that promised a gain, the best other state lies 0.9 meV per U higher. The list leaves out further states, from +39 up.", "It is a half-metal, with its gap in the majority spin. The polarisation's average reaches an edge of that gap, so the polarisation isn't a half-metal's 100% in the other spin, and the crystal may only be near one. r²SCAN puts the filled 5f levels of uranium too high and the empty ones too low, which can close a gap, and then makes its magnetic order and spin polarisation unreliable.", "Its bands and formation energy have no values with spin–orbit coupling, since the further runs for that didn't find the crystal's magnetic state again.", "The sizes of their spin moments in μB with the coupling, and in brackets without it, are: Ag 0.09 to 0.27 (0.11 to 0.27), U 1.02 (1.10), Cl 0.01 to 0.15 (0.04 to 0.15), net 2.91 (0.99) per formula unit."]}}